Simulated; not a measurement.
{"formula": "Ag2In", "space_group": "I4/mmm", "property": "electric field gradients and quadrupole couplings", "method": {"name": "r²SCAN", "program": "dft", "known_error": "In our tests on 74 crystals, 83 quadrupole couplings of various elements lay typically 10% from the measured ones, and within 25% four times in five, though small ones can be far off."}, "notes": ["The gradients are for atoms at rest. Vzz is the tensor's principal value of largest size. A coupling is the size of eQVzz/h, for the isotope's tabulated quadrupole moment Q (Stone, IAEA, INDC(NDS)-0833, 2021).", "Spin–orbit coupling is left out, which can move the gradients at and beside In. In our tests it moved some heavy elements' by next to nothing, and Bi's in Bi₂Se₃ by over half."], "caution": "Some of these results are doubtful; see the notes after them.", "values": {"sites": {"Ag": {"Vzz_1e21_V_per_m2": -1.59, "asymmetry": 0.0}, "In": {"Vzz_1e21_V_per_m2": -6.81, "asymmetry": 0.0, "Vzz_axis": "along c (towards a neighbouring Ag)", "isotope": "115In", "quadrupole_coupling_size_MHz": 127, "highest_NQR_line_MHz": 21.2}}}, "structure": {"cell": {"a": 3.527, "c": 9.196}, "sites": [["Ag", "4e", 0, 0, 0.3286], ["In", "2a", 0, 0, 0]], "relaxed_in": "r²SCAN", "starting_structure": "a calculated one from the Alexandria database"}, "ground_state": {"method": "r²SCAN", "program": "dft", "energy_above_hull_meV_per_atom": 29, "magnetic_order": "none"}, "notes_on_the_results": {"notes": ["By Löwdin's projections, In's p orbital along the axis of Vzz holds 0.99 electrons, and the two across it 0.77 each on average. These counts move charge from anions to cations, so they compare only between sites with like neighbours, and to about 0.03 electron. In our tests such counts followed large changes of a gradient, but not always those of about 10%.", "At Ag, a coarser mesh of k-points may change the gradient by up to a quarter, or by 0.04 × 10²¹ V/m² where it is small.", "The remaining notes are on the crystal's structure and ground state.", "Another structure of this formula, one built by analogy with a form of Ag₂Al, in space group Cmcm, lies 21 meV per atom below the crystal."]}, "run_times": {"this_property": ["r²SCAN single point with electric field gradients (3 atoms, 18,432 k-points): 8 s on 16 vCPUs (AMD EPYC).", "r²SCAN single point with electric field gradients (3 atoms, 6,912 k-points): 26 s on 4 vCPUs (Intel Xeon).", "r²SCAN single point (3 atoms, 4,000 k-points): 25 s on 4 vCPUs (Intel Xeon).", "Together these used 5.5 vCPU-minutes."]}}